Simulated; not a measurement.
{"formula": "C8H10F3N3O3", "space_group": "P-1", "property": "Bader charges", "method": {"name": "r²SCAN+rVV10, with Bader's analysis of the density", "program": "our DFT code", "known_error": "In our tests on over 100 crystals, our DFT code's and VASP's mean charges of an element differed by 0.01 e in the median, and by about 0.3 e at most, in perchlorates, where our DFT code's match a calculation with all the electrons."}, "notes": ["Sites are numbered by element in the order of the structure's list, and are given only where an element's atoms differ by 0.05 e or more.", "A Bader charge is not an oxidation state: in a salt it's usually smaller, and in an alloy it also counts how the atoms share the space.", "Our own script averages the atoms' charges, and gives any maximum of the density on a bond between two like atoms of a non-metal or metalloid to those atoms.", "The remaining notes are on the crystal's structure and ground state.", "In a crystal of molecules, the gap in r²SCAN+rVV10 was typically 35 to 45% narrower than by G₀W₀ in our tests."], "structure": {"cell": {"a": 4.751, "b": 10.64, "c": 10.865, "alpha": 107.39, "beta": 96.93, "gamma": 98.84}, "sites": [["C", "2i", -0.0074, 0.0801, 0.3252], ["C", "2i", 0.0854, 0.6908, 0.9213], ["C", "2i", 0.1221, 0.5416, 0.7149], ["C", "2i", 0.1438, 0.4006, 0.0724], ["C", "2i", 0.2041, 0.8237, 0.0222], ["C", "2i", 0.2204, 0.1906, 0.3058], ["C", "2i", 0.2285, 0.5212, 0.1792], ["C", "2i", 0.4511, 0.2687, 0.7155], ["H", "2i", 0.1126, 0.832, 0.1106], ["H", "2i", 0.1522, 0.9038, 0.9852], ["H", "2i", 0.1917, 0.4293, 0.5403], ["H", "2i", 0.256, 0.3827, -0.0101], ["H", "2i", 0.2505, 0.2199, 0.7342], ["H", "2i", 0.3923, 0.7294, 0.8079], ["H", "2i", 0.388, 0.7945, 0.2894], ["H", "2i", 0.4291, 0.588, 0.6095], ["H", "2i", 0.4394, 0.8403, 0.0463], ["H", "2i", 0.4153, 0.2918, 0.6247], ["O", "2i", 0.278, 0.3001, 0.3969], ["O", "2i", 0.3236, 0.1571, 0.2037], ["O", "2i", 0.4537, 0.6091, 0.1738], ["N", "2i", 0.0993, 0.5508, 0.2818], ["N", "2i", 0.2155, 0.6607, 0.8144], ["N", "2i", 0.2567, 0.5185, 0.6139], ["F", "2i", 0.1748, 0.87, 0.5896], ["F", "2i", 0.1281, 0.996, 0.371], ["F", "2i", 0.1828, 0.9952, 0.7883]], "relaxed_in": "r²SCAN+rVV10", "starting_structure": "a measured one from the Crystallography Open Database"}, "values": {"mean_charges_e": {"C": 0.95, "H": 0.21, "O": -1.23, "N": -1.34, "F": -0.68}, "charges_of_unlike_sites_e": {"C1": 1.84, "C2": 0.47, "C3": 1.76, "C4": 0.04, "C5": 0.0, "C6": 1.86, "C7": 1.25, "C8": 0.41, "H1": 0.05, "H2": 0.1, "H3": 0.51, "H4": 0.11, "H5": 0.06, "H6": 0.54, "H7": 0.06, "H8": 0.53, "H9": 0.06, "H10": 0.1, "O1": -1.27, "O2": -1.25, "O3": -1.16, "N1": -1.3, "N2": -1.37, "N3": -1.36}, "mean_basin_volumes_Å3": {"C": 7.1, "H": 5.3, "O": 15.9, "N": 15.0, "F": 15.7}}, "ground_state": {"method": "r²SCAN+rVV10", "program": "our DFT code", "energy_above_hull_meV_per_atom": 228, "magnetic_order": "none"}, "notes_on_the_results": {"notes": ["The basins leave out 2% of the cell, where the density is under 0.001 electrons per bohr³.", "The remaining notes are on the crystal's structure and ground state.", "Its volume ends 6% smaller than in the measured structure from which it began. The calculation leaves out thermal and zero-point expansion."]}, "run_times": {"this_property": ["Our DFT code, r²SCAN+rVV10 single point with Bader charges (54 atoms, 84 k-points): 32 s on 16 vCPUs (AMD EPYC)."]}}